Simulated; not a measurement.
{"formula": "Cu", "space_group": "Fm-3m", "property": "the elastic constants, and the bulk, shear and Young's moduli", "method": {"name": "small strains, starting from the crystal as relaxed in RPBE", "program": "our DFT code", "run_in": "RPBE", "as_run": ["Our DFT code strained the relaxed crystal, in RPBE."], "in_general": "The cell is strained slightly along each independent direction, its atoms are relaxed, and the elastic constants are read from the stresses, in the ground state's own method and magnetic order. The moduli are Hill's means for a dense polycrystal at 0 K. They say how a perfect crystal gives at first, and nothing of when it yields or breaks. Our DFT code, VASP or ABINIT gives the forces and stresses, and our own scripts fit the constants to them. Outside our DFT code they also relax the atoms, and they correct VASP's stress for its cutoff."}, "notes": ["Our DFT code strained the relaxed crystal, in RPBE."], "values": {"bulk_modulus_in_GPa": 125, "shear_modulus_in_GPa": 47, "Young's_modulus_in_GPa": 125}, "structure": {"cell": {"a": 3.672}, "sites": [["Cu", "4a", 0, 0, 0]], "relaxed_in": "RPBE", "starting_structure": "a measured one from the Crystallography Open Database"}, "notes_on_the_results": {"notes": ["Elastic constants in GPa (atoms relaxed under strains of about 2%): C₁₁ = 157, C₁₂ = 108, C₄₄ = 72.6.", "A polycrystal, by Hill's mean: bulk modulus 125 GPa, shear modulus 47.1 GPa, Young's modulus 125 GPa, Poisson's ratio 0.33."]}, "run_times": {"this_calculation": ["Our DFT code, RPBE relaxation in a fixed cell for the elastic constants, 2 runs (1 atom, 31×31×31 k-mesh, 1 step): 7 to 9 s each on 4 vCPUs (AMD EPYC)."]}}